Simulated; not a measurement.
{"formula": "Ca(NH3)2(BH4)2", "space_group": "Pbcn", "property": "Bader charges", "method": {"name": "r²SCAN+rVV10, with Bader's analysis of the density", "program": "our DFT code", "known_error": "In our tests on over 100 crystals, our DFT code's and VASP's mean charges of an element differed by 0.01 e in the median, and by about 0.3 e at most, in perchlorates, where our DFT code's match a calculation with all the electrons."}, "notes": ["Sites are numbered by element in the order of the structure's list, and are given only where an element's atoms differ by 0.05 e or more.", "A Bader charge is not an oxidation state: in a salt it's usually smaller, and in an alloy it also counts how the atoms share the space.", "Our own script averages the atoms' charges, and gives any maximum of the density on a bond between two like atoms of a non-metal or metalloid to those atoms.", "The remaining notes are on the crystal's structure and ground state.", "The gap in r²SCAN+rVV10 is typically 20 to 30% too narrow, by our tests."], "values": {"mean_charges_e": {"Ca": 1.61, "B": 1.77, "N": -1.2, "H": -0.2}, "charges_of_unlike_sites_e": {"H1": -0.65, "H2": 0.41, "H3": -0.64, "H4": -0.65, "H5": 0.39, "H6": 0.4, "H7": -0.65}, "mean_basin_volumes_Å3": {"Ca": 12.7, "B": 3.6, "N": 16.8, "H": 7.2}}, "structure": {"cell": {"a": 6.371, "b": 8.074, "c": 12.039}, "sites": [["Ca", "4c", 0, 0.2483, 0.25], ["B", "8d", 0.2309, 0.4714, 0.6583], ["N", "8d", 0.2571, 0.2553, 0.9133], ["H", "8d", 0.0953, 0.4534, 0.1083], ["H", "8d", 0.1136, 0.2933, 0.886], ["H", "8d", 0.1022, 0.0193, 0.1085], ["H", "8d", 0.177, 0.3263, 0.6658], ["H", "8d", 0.2335, 0.1434, 0.9498], ["H", "8d", 0.2054, 0.1674, 0.4771], ["H", "8d", 0.2425, 0.0254, 0.7523]], "relaxed_in": "r²SCAN+rVV10", "starting_structure": "a calculated one from the Materials Project"}, "ground_state": {"method": "r²SCAN+rVV10", "program": "our DFT code", "energy_above_hull_meV_per_atom": 0, "magnetic_order": "none"}, "run_times": {"this_property": ["Our DFT code, r²SCAN+rVV10 single point with Bader charges (76 atoms, 72 k-points): 23 s on 16 vCPUs (AMD EPYC)."]}}